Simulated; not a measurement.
{"formula": "BiOI", "space_group": "P4/nmm", "property": "the electronic and static permittivities, Born charges and optical vibrations at Γ", "method": {"name": "the dielectric response, starting from the crystal as relaxed in r²SCAN0", "program": "our DFT code", "run_in": "r²SCAN0", "by_quantity": ["birefringence: r²SCAN0, of the electrons alone, at long wavelengths; in size", "refractive index: r²SCAN0, of the electrons alone, at long wavelengths"], "in_general": "Perturbation theory gives the electronic permittivity and, except in most magnets, the Born charges. Where it can't take the ground state's functional, another stands in. Harmonic vibrations give the ions' part. Against measurements, r²SCAN's electronic permittivity was typically 5% off (HSE06's 2%), at worst 31% high or 66% low, and the top frequency 3%. Across 120 crystals, r²SCAN's static permittivity was typically 4% off below 20, and 21% above. Our DFT code gives the electrons' response and force constants. A repeat uses VASP. Our own scripts take slopes where runs give only forces or Berry phases, impose symmetry and sum rules, find the modes, and apply Gonze and Lee's formulas.", "caveats": ["Our DFT code calculated the response to a field and the vibrations at Γ by perturbation theory in r²SCAN0, for the relaxed crystal. The force constants come from a coarser k-mesh than usual, and are corrected by the change that r²SCAN shows between the two. The field's k-mesh was a little too coarse. So the response is corrected by two thirds of the change that r²SCAN shows from that mesh to a converged one, since HSE06's electronic permittivity changed by about that share in our tests.", "Those differ slightly, which adds to the error of any difference between the runs, and can by itself fail a check."]}, "structure": {"origin_choice": 2, "cell": {"a": 3.976, "c": 9.589}, "sites": [["Bi", "2c", 0.25, 0.25, 0.1256], ["O", "2a", 0.75, 0.25, 0], ["I", "2c", 0.25, 0.25, 0.6808]], "relaxed_in": "r²SCAN0", "starting_structure": "a measured one from the Crystallography Open Database"}, "values": {"electronic_permittivity": 5.98, "static_permittivity": 105.4, "refractive_index": 2.446, "birefringence": 0.444, "lowest_optical_vibration_at_Γ_in_cm⁻¹": 33, "highest_vibration_at_Γ_without_the_longitudinal_shift_in_cm⁻¹": 477, "highest_vibration_at_Γ_with_the_longitudinal_shift_in_cm⁻¹": 526}, "notes_on_the_results": {"notes": ["Our DFT code calculated the response to a field and the vibrations at Γ by perturbation theory in r²SCAN0, for the relaxed crystal. The force constants come from a coarser k-mesh than usual, and are corrected by the change that r²SCAN shows between the two. The field's k-mesh was a little too coarse. So the response is corrected by two thirds of the change that r²SCAN shows from that mesh to a converged one, since HSE06's electronic permittivity changed by about that share in our tests. Uncorrected, its mean is 5.81.", "Electronic permittivity ε∞, with the ions held: 6.68 in the plane of a and b and 4.59 along c, with a mean of 5.98. Well below the gap and above the vibrations, the mean gives a refractive index of 2.446, and the birefringence is 0.444, with the lower index for a field along c.", "Born charges in e, as means over directions: Bi +5.06 (principal values +3.14, +6.01 and +6.01), O −3.36 (principal values −3.94, −3.94 and −2.22), I −1.69 (principal values −2.08, −2.08 and −0.92).", "Static permittivity, with the ions free and the cell held: 155 in the plane of a and b and 6.80 along c, with a mean of 105. Of the 99.4 that the ions add to the mean, 91.2 comes from the vibration at 33 cm⁻¹ (kinetic energy 60% I and 39% Bi). The polar vibrations' mean frequency, weighted by what each adds and taken over inverse squares, is 35 cm⁻¹.", "Optical vibrations at Γ, without the longitudinal shift, in cm⁻¹: 33* (×2), 45 (×2), 64 (×2), 86, 100*, 161, 233* (×2), 376, 406 (×2), 477*. Those marked * are infrared-active. The lowest one's kinetic energy is 60% I and 39% Bi, and the highest one's 94% O. With the field that a long polar wave brings, the highest frequency in any direction is 526 cm⁻¹."]}, "run_times": {"this_calculation": ["Our DFT code, r²SCAN0 DFPT Γ-point phonons with their ground state (6 atoms, 72 k-points): 3.4 min on 16 vCPUs (AMD EPYC).", "Our DFT code, r²SCAN DFPT Γ-point phonons with their ground state, 2 runs (6 atoms): 18 s (72 k-points) and 34 s (100 k-points) on 4 vCPUs (AMD EPYC).", "Our DFT code, r²SCAN0 single point (6 atoms, 32 k-points): 8 s on 16 vCPUs (AMD EPYC).", "Our DFT code, r²SCAN0 DFPT permittivity and Born charges with their ground state (6 atoms, 32 k-points): 87 s on 16 vCPUs (Intel Xeon).", "Our DFT code, r²SCAN DFPT permittivity and Born charges with their ground state (6 atoms, 32 k-points): 28 s on 4 vCPUs (AMD EPYC).", "Our DFT code, r²SCAN DFPT permittivity and Born charges with their ground state (6 atoms, 100 k-points, further k-points of its own for the field's response): 36 s on 4 vCPUs (AMD EPYC).", "Together these used 88 vCPU-minutes."]}}